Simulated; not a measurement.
{"title": "The resistivity that dilute Cu adds to W", "method": "Plane-wave PAW DFT in our DFT code, at 570 eV with a Fermi–Dirac smearing of 0.1 eV. In a small cell of 64 sites, r²SCAN relaxed each defect from one or more shaken starts with no symmetry, and the lowest end was searched for lower electronic and magnetic states in each functional but LAK, which is run without spin, and only where r²SCAN finds no moment. A moment that gains under 0.01 eV is dropped. That form, and up to two within 0.2 eV of it, were then relaxed with their symmetry held in a large cell of 216 sites at the crystal's own lattice, which chose between them. The resistivity is that of a lone defect in the infinite metal, to all orders in the large cell's self-consistent potential (on 4×4×4 k-points), and is averaged over its equivalent sites and orientations. One at.% is one defect for each 100 of the crystal's atoms. PBEsol, RPBE and LAK take the same structure, scaled to their own volume of the crystal. It's the cold, dilute limit, with no phonons, clusters or Kondo effect, and with no spin–orbit coupling unless that is named.", "our tests": "In our r²SCAN tests on about ten symmetric defects in six good metals, a denser mesh or a smearing of 0.04 eV changed the resistivity by at most 2%, and a cell of half the size by at most 4% (or 5% for one very weak scatterer). On 28 impurities' places, about twice as many fresh starts of the same kinds found nothing lower by more than about 0.01 eV, but other kinds of start often did. The functionals' spread is no bound on the error. Where H, B, C, N, O, F, P, S, Cl or Ar stands for a host atom, it was also searched from farther off that site. That found a lower form or pair at about one site in five, as their records say. Other guests had that search only in a few roomy hosts. About 600 of the searched sites also had a wider search in VASP, which led to a still lower form or pair at about 4% of them, so some of the rest probably have one too.", "lab check": "This method passed its lab check on elemental metals. The main method differed from the measured residual resistivities of 67 solutes and vacancies, in 12 elemental metals, by 30% on average, where our limit for passing is 35%. The 6 vacancies were off by a factor of 1.6 on average (5 too high), and the 12 solutes in cobalt by a factor of 1.6 on average (11 too low). The worst was a magnetic solute, too low by a factor of 4.9 in r²SCAN, but within a quarter in three other functionals. The main method differed from 6 less certain values, among them Ru's only two, by a factor of 2.3 on average. We found no measurement for Rh, Ir or a compound.", "host": {"formula": "W", "structure": "bcc", "space group": "Im-3m (229)", "a, b and c in r²SCAN, Å": [3.169, 3.169, 3.169]}, "defects": [{"defect": "Cu on the W site", "the added resistivity in the dilute limit, in µΩ·cm per at.%, as a mean over directions": {"r²SCAN": 8.39, "PBEsol": 7.28, "RPBE": 8.0, "LAK": 14.3}, "the methods' range, as % of their mean": 74, "that resistivity from the small cell, in r²SCAN": {"relaxed": 8.43, "with the host's atoms left on their sites": 8.28, "relaxed, with spin–orbit coupling": 9.83}, "the relaxed defect, in r²SCAN": {"nearest atoms' distances from it, Å (and those of their sites in the perfect crystal)": ["8 W at 2.75 (2.74)", "6 W at 3.13 (3.17)"], "largest move of a host atom, Å": 0.04, "swelling of the crystal at a fixed number of sites, Å³, from the stress": -3.1, "Bader charge, e": -0.22}, "search": {"starts": 1}, "doubts": ["Some of these results are doubtful; see the notes after them."], "notes_on_the_results": {"doubts": ["Spin–orbit coupling, which these values lack, raises the small cell's by 17%."]}}], "series": ["The resistivity of Cu in place of an atom in conductors for wiring", "The resistivity of foreign atoms on the W site of W"], "structures, in r²SCAN": {"crystal": {"primitive vectors, Å": [[-1.5845, 1.5845, 1.5845], [1.5845, -1.5845, 1.5845], [1.5845, 1.5845, -1.5845]], "atoms, Å": ["W 0 0 0"], "supercell, in primitive vectors": [[6, 0, 0], [0, 6, 0], [0, 0, 6]]}, "Cu on the W site": {"place in the crystal, Å": [0.0, 0.0, 0.0], "nearest atoms, from there": ["Cu 0 0 0", "W 1.589 1.589 -1.589", "W -1.589 -1.589 1.589", "W 1.589 -1.589 1.589", "W -1.589 1.589 -1.589", "W -1.589 1.589 1.589", "W 1.589 1.589 1.589", "W 1.589 -1.589 -1.589", "W -1.589 -1.589 -1.589", "W 3.127 0 0", "W -3.127 0 0", "W 0 3.127 0", "W 0 0 3.127", "W 0 -3.127 0", "W 0 0 -3.127", "W 0 -3.167 3.167", "W 0 3.167 -3.167", "W -3.167 0 3.167", "W 3.167 3.167 0", "W 3.167 0 3.167", "W -3.167 3.167 0", "W 0 3.167 3.167", "W 0 -3.167 -3.167", "W 3.167 0 -3.167", "W 3.167 -3.167 0", "W -3.167 0 -3.167", "W -3.167 -3.167 0"]}}, "run_times": ["r²SCAN relaxation of the perfect crystal in our DFT code (1 atoms): 5 s on 8 vCPUs (AMD EPYC).", "r²SCAN relaxations from several starts, without symmetry, in our DFT code (64 atoms): 675 s on 16 vCPUs (AMD EPYC).", "r²SCAN search for lower electronic states in our DFT code (64 atoms): 582 s on 16 vCPUs (AMD EPYC).", "PBEsol stresses of the perfect crystal, for its volume, in our DFT code (1 atoms): 7 s on 8 vCPUs (AMD EPYC).", "PBEsol search for lower electronic states in our DFT code (64 atoms): 129 s on 16 vCPUs (AMD EPYC).", "RPBE stresses of the perfect crystal, for its volume, in our DFT code (1 atoms): 7 s on 8 vCPUs (AMD EPYC).", "RPBE search for lower electronic states in our DFT code (64 atoms): 261 s on 16 vCPUs (AMD EPYC).", "r²SCAN relaxation in our DFT code (216 atoms): 165 s on 16 vCPUs (AMD EPYC).", "r²SCAN residual resistivity in our DFT code, 3 runs (64 to 216 atoms): 39 to 364 s each on 16 vCPUs (AMD EPYC).", "PBEsol residual resistivity in our DFT code (216 atoms): 259 s on 16 vCPUs (AMD EPYC).", "RPBE residual resistivity in our DFT code (216 atoms): 254 s on 16 vCPUs (AMD EPYC).", "LAK stresses of the perfect crystal, for its volume, in our DFT code (1 atoms): 7 s on 8 vCPUs (AMD EPYC).", "LAK residual resistivity in our DFT code, in which at least one calculation stopped for want of memory: 154 s on 16 vCPUs (AMD EPYC).", "LAK residual resistivity in our DFT code (216 atoms): 23 s on one H200.", "r²SCAN+SOC residual resistivity in our DFT code (64 atoms): 214 s on 16 vCPUs (AMD EPYC).", "r²SCAN single point on the perfect supercell in our DFT code, 2 runs (64 to 216 atoms): 17 to 57 s each on 16 vCPUs (AMD EPYC).", "PBEsol single point on the perfect supercell in our DFT code (216 atoms): 54 s on 16 vCPUs (AMD EPYC).", "RPBE single point on the perfect supercell in our DFT code (216 atoms): 72 s on 16 vCPUs (AMD EPYC).", "r²SCAN stresses of the perfect crystal, for its volume, in our DFT code (1 atoms): 6 s on 8 vCPUs (AMD EPYC)."]}